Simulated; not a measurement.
{"material": "amorphous SiO₂/largely crystalline HfO₂ with an oxide layer of 75% Be and 25% Ge", "family": "dipole layers between amorphous silica and largely crystalline hafnia", "design": {"dopant": "Be", "codopant": "Ge", "share": 25}, "added_cations_1e14_per_cm2": {"Be": 5.44, "Ge": 1.81}, "method": "Learned potentials made this structure. NEP89 quenched the two films, and PET-MAD relaxed them, and then, with every mass set to 25 u, melted the middle of the stack at 5000 K, held it at 3200 K for 4.5 ps, cooled it to 1400 K in 9 ps and then to 100 K, and relaxed it. r²SCAN at 500 eV (PAW, Γ point, dipole correction) then relaxed it for up to 12 steps, towards 0.12 eV/Å. Atoms tagged 0 stayed where the potentials put them, and those tagged 2 moved as one body. The undoped stacks' and crystalline oxides' values were calculated beforehand in the DFT code, with the same PAW files. A threshold shift is the vacuum step of a blank, which is the same stack with a layer of HfO₂, less this stack's.", "check_against_measurements": "This method missed its check: for six elements, differences between mean shifts were 0.32 V off, where 0.25 was allowed and predicting no change gives 0.44. That supports a large change's direction, and not its size. The other quantities are unchecked. No measured shift was compared for Be. No measured shift was compared for Ge.", "limits": "There is no silicon channel, gate metal or fixed charge, and the layer was put at the interface by hand. The potentials have no explicit long-range electrostatics. PET-MAD's energies favour large dipoles more than r²SCAN's do, so it probably exaggerates differences between layers. The slab's free faces can set its gap. The melt's height is fixed by an assumed volume for each oxide, which the added thickness mostly repeats.", "note": "This is one small glass. Its step scatters from glass to glass by 0.6 to 1.2 V, depending on the layer, so only the mean of many is a prediction. A state's shares are as the DFT code divides it among the atoms, and another division would give other shares.", "zero_of_the_shifts": "The blank only adds HfO₂ to HfO₂, which should shift nothing, yet its vacuum step lies 0.26 ± 0.05 V from that of the stack with no layer, for an unknown cause. So the zero of these shifts is unsure by about that much, and those from the blank were mostly more negative than the measured ones.", "threshold_shift_of_all_cells_V": {"mean": 0.095, "standard_error": 0.079, "cells": 124, "mean_from_the_stack_with_no_layer": 0.355}, "r2SCAN": {"vacuum_step_hafnia_less_silica_eV": -1.661, "slab_gap_eV": 4.228, "highest_filled_state_shares": {"O": 0.95, "Si": 0.0, "Hf": 0.05, "Be": 0.0, "Ge": 0.0}, "lowest_empty_state_shares": {"O": 0.4, "Si": 0.0, "Hf": 0.54, "Be": 0.0, "Ge": 0.06}, "threshold_shift_V": -0.194, "largest_force_left_eV_per_angstrom": 0.049, "dopants": {"Be": {"effective_coordination_number": 3.24, "oxygen_bond_angstrom": 1.578, "share_of_its_oxygens_on_Si": 0.26, "share_of_its_oxygens_on_Hf": 0.74}, "Ge": {"effective_coordination_number": 4.86, "oxygen_bond_angstrom": 1.818, "share_of_its_oxygens_on_Si": 0.4, "share_of_its_oxygens_on_Hf": 0.7}}, "Si_O_Si_bridges": 42, "oxygens_on_one_Si": 13, "O_O_bonds": 0}, "structure_from_the_learned_potentials": {"cell_angstrom": [10.5, 10.5, 28.0], "elements": "O O O O O O O O O O Si O O Si O Si O Si Si Si O O Si O Si Si O O O O O O O O O Si Si Si Si O O O O Si Si Si Si O O O O O O Si O Si Si Si O Si Si O O O Si O O O O O O O Hf O O Hf O O O Hf Hf O Hf O Hf Hf Hf Hf O Hf O O Hf O O O Hf Hf Hf O O O O O O O O O O O O Hf Hf O Hf Hf O O O Hf O O Hf O O O O O Hf O O O O O O Hf O O Hf O O O O Hf Be O Ge O Ge O Be O O Be O Be O Be O O O Be", "tags": "000000101001100110010111001110000001011111110011010100101011101010111111111211222211112211212122112222211112221211221211111121212122122122112222111111111111111111", "positions_angstrom": [[5.554, 1.892, 6.209], [6.562, 4.452, 5.701], [10.26, 9.547, 7.646], [0.335, 1.472, 8.765], [4.855, 10.169, 7.573], [3.696, 0.195, 5.233], [6.505, 4.074, 11.956], [0.95, 10.071, 5.319], [10.265, 6.273, 13.888], [6.982, 8.707, 7.674], [5.445, 3.518, 6.503], [6.058, 6.062, 16.98], [3.863, 0.788, 11.919], [2.313, 3.588, 6.137], [0.058, 5.784, 7.912], [3.511, 7.073, 9.458], [2.896, 8.197, 10.453], [0.138, 5.9, 6.297], [1.889, 1.726, 8.369], [5.101, 7.581, 13.662], [4.656, 7.613, 8.478], [2.366, 6.558, 8.445], [1.732, 6.457, 16.266], [7.729, 3.559, 9.661], [2.177, 0.62, 5.693], [10.296, 10.442, 8.975], [2.41, 5.122, 12.579], [9.925, 0.363, 12.289], [5.619, 2.043, 10.432], [8.821, 9.131, 5.616], [3.919, 3.954, 6.045], [5.776, 3.847, 8.093], [0.394, 7.495, 5.948], [2.238, 0.575, 7.301], [6.264, 9.827, 5.433], [6.372, 8.997, 11.418], [7.304, 8.705, 6.061], [4.008, 1.852, 10.762], [1.013, 6.016, 9.168], [8.058, 5.444, 14.967], [8.896, 0.089, 9.812], [6.5, 5.75, 10.093], [4.603, 6.874, 19.098], [2.802, 4.728, 11.06], [7.601, 5.665, 6.143], [6.919, 4.729, 8.897], [8.643, 0.507, 11.384], [5.205, 8.808, 12.584], [7.612, 5.646, 7.765], [7.263, 7.632, 11.438], [9.173, 5.46, 5.696], [0.963, 8.643, 12.286], [2.057, 3.175, 7.684], [10.387, 9.056, 6.104], [0.908, 9.761, 9.908], [5.102, 0.3, 6.089], [6.756, 5.698, 11.716], [5.566, 8.991, 8.439], [3.86, 5.807, 10.428], [1.307, 8.458, 10.755], [6.918, 2.884, 10.916], [7.103, 7.134, 5.606], [5.833, 6.291, 12.972], [1.957, 2.213, 5.27], [9.119, 5.156, 13.753], [1.336, 4.87, 5.787], [5.772, 9.382, 9.988], [8.351, 5.79, 12.372], [1.449, 4.759, 10.13], [6.688, 3.527, 17.322], [3.03, 1.532, 9.504], [7.378, 10.121, 11.927], [3.098, 2.649, 18.518], [10.478, 9.47, 14.483], [0.746, 1.382, 15.057], [1.316, 7.186, 21.235], [8.18, 0.607, 14.49], [6.419, 0.358, 16.614], [8.315, 5.82, 22.711], [10.066, 4.521, 22.34], [4.818, 1.936, 21.238], [4.818, 5.817, 22.707], [7.362, 9.446, 15.195], [3.823, 9.483, 16.907], [9.918, 7.677, 15.194], [9.999, 5.856, 18.683], [6.564, 9.769, 22.337], [6.568, 4.524, 22.338], [9.33, 2.278, 16.985], [6.662, 0.394, 18.659], [6.564, 8.297, 20.945], [0.59, 10.212, 17.335], [1.315, 1.935, 21.239], [1.98, 5.212, 15.276], [1.314, 8.626, 22.76], [8.314, 0.568, 22.714], [4.912, 7.829, 17.279], [10.048, 0.869, 18.482], [10.064, 9.771, 22.338], [3.066, 3.046, 20.954], [10.066, 3.047, 20.952], [8.312, 8.626, 22.757], [4.819, 3.377, 22.764], [3.23, 10.475, 14.486], [8.526, 9.962, 18.608], [6.376, 8.803, 18.176], [3.34, 1.99, 16.702], [4.812, 0.567, 22.71], [10.066, 8.296, 20.948], [3.066, 8.298, 20.948], [1.923, 4.371, 18.433], [8.315, 7.185, 21.233], [6.319, 5.046, 18.659], [7.218, 2.847, 14.711], [4.815, 7.185, 21.233], [3.067, 4.521, 22.34], [3.082, 6.565, 17.19], [1.316, 5.816, 22.708], [8.509, 4.507, 18.601], [6.41, 4.437, 15.505], [4.6, 4.42, 14.671], [9.68, 3.674, 13.753], [4.487, 0.598, 15.961], [5.565, 0.675, 14.145], [8.316, 3.378, 22.764], [8.105, 1.879, 19.074], [10.063, 5.768, 20.752], [4.41, 4.359, 18.785], [8.316, 1.934, 21.24], [1.295, 1.83, 19.102], [1.315, 3.374, 22.767], [3.058, 0.519, 20.753], [3.521, 3.327, 11.21], [3.066, 5.77, 20.754], [10.061, 0.518, 20.754], [1.507, 10.141, 15.587], [4.815, 8.625, 22.761], [6.563, 0.519, 20.754], [9.476, 2.111, 14.959], [1.481, 7.933, 15.639], [1.312, 0.566, 22.712], [6.567, 5.769, 20.75], [6.568, 3.048, 20.95], [3.064, 9.772, 22.338], [8.078, 8.514, 18.126], [8.299, 8.19, 13.87], [2.989, 5.739, 18.884], [8.469, 8.435, 16.488], [3.237, 5.322, 14.078], [1.39, 6.77, 19.181], [6.871, 1.478, 14.208], [5.704, 8.179, 15.104], [8.039, 1.989, 11.636], [8.21, 3.068, 17.919], [8.556, 7.189, 18.969], [4.226, 0.316, 13.275], [4.911, 1.611, 19.053], [8.281, 7.404, 12.569], [0.156, 6.254, 16.781], [3.651, 7.056, 14.086], [0.454, 7.175, 10.155], [0.143, 9.716, 12.93]]}, "structure_after_r2SCAN": {"cell_angstrom": [10.5, 10.5, 28.0], "elements": "O O O O O O O O O O Si O O Si O Si O Si Si Si O O Si O Si Si O O O O O O O O O Si Si Si Si O O O O Si Si Si Si O O O O O O Si O Si Si Si O Si Si O O O Si O O O O O O O Hf O O Hf O O O Hf Hf O Hf O Hf Hf Hf Hf O Hf O O Hf O O O Hf Hf Hf O O O O O O O O O O O O Hf Hf O Hf Hf O O O Hf O O Hf O O O O O Hf O O O O O O Hf O O Hf O O O O Hf Be O Ge O Ge O Be O O Be O Be O Be O O O Be", "tags": "000000101001100110010111001110000001011111110011010100101011101010111111111211222211112211212122112222211112221211221211111121212122122122112222111111111111111111", "positions_angstrom": [[5.554, 1.892, 6.209], [6.562, 4.452, 5.701], [10.26, 9.547, 7.646], [0.335, 1.472, 8.765], [4.855, 10.169, 7.573], [3.696, 0.195, 5.233], [6.503, 4.052, 11.946], [0.95, 10.071, 5.319], [10.276, 6.269, 13.864], [6.982, 8.707, 7.674], [5.445, 3.518, 6.503], [6.076, 6.033, 16.946], [3.909, 0.791, 11.917], [2.313, 3.588, 6.137], [0.058, 5.784, 7.912], [3.513, 7.068, 9.455], [2.904, 8.216, 10.421], [0.138, 5.9, 6.297], [1.889, 1.726, 8.369], [5.095, 7.543, 13.655], [4.656, 7.613, 8.478], [2.378, 6.533, 8.443], [1.736, 6.451, 16.255], [7.741, 3.563, 9.658], [2.177, 0.62, 5.693], [10.296, 10.442, 8.975], [2.399, 5.09, 12.59], [9.91, 0.331, 12.268], [5.616, 2.048, 10.39], [8.821, 9.131, 5.616], [3.919, 3.954, 6.045], [5.776, 3.847, 8.093], [0.394, 7.495, 5.948], [2.238, 0.575, 7.301], [6.264, 9.827, 5.433], [6.363, 8.972, 11.407], [7.304, 8.705, 6.061], [4.014, 1.856, 10.753], [1.02, 6.006, 9.164], [8.088, 5.424, 14.951], [8.884, 0.079, 9.794], [6.475, 5.733, 10.092], [4.628, 6.815, 19.081], [2.797, 4.721, 11.065], [7.601, 5.665, 6.143], [6.919, 4.729, 8.897], [8.628, 0.483, 11.365], [5.196, 8.758, 12.562], [7.612, 5.646, 7.765], [7.249, 7.604, 11.421], [9.173, 5.46, 5.696], [0.996, 8.646, 12.28], [2.057, 3.175, 7.684], [10.387, 9.056, 6.104], [0.902, 9.764, 9.911], [5.102, 0.3, 6.089], [6.752, 5.674, 11.709], [5.566, 8.991, 8.439], [3.849, 5.822, 10.456], [1.319, 8.459, 10.744], [6.915, 2.873, 10.895], [7.103, 7.134, 5.606], [5.845, 6.25, 12.99], [1.957, 2.213, 5.27], [9.138, 5.144, 13.722], [1.336, 4.87, 5.787], [5.77, 9.387, 9.986], [8.352, 5.769, 12.351], [1.452, 4.75, 10.129], [6.712, 3.499, 17.289], [3.02, 1.527, 9.512], [7.373, 10.088, 11.924], [3.11, 2.591, 18.506], [10.459, 9.435, 14.461], [0.748, 1.356, 14.973], [1.331, 7.104, 21.215], [8.204, 0.602, 14.48], [6.428, 0.318, 16.6], [8.33, 5.738, 22.691], [10.081, 4.439, 22.32], [4.833, 1.855, 21.218], [4.833, 5.736, 22.687], [7.354, 9.434, 15.131], [3.844, 9.438, 16.89], [9.903, 7.649, 15.185], [10.003, 5.815, 18.664], [6.579, 9.688, 22.317], [6.583, 4.442, 22.318], [9.349, 2.25, 16.963], [6.676, 0.348, 18.636], [6.579, 8.215, 20.925], [0.592, 10.2, 17.28], [1.33, 1.853, 21.22], [1.977, 5.194, 15.284], [1.329, 8.544, 22.74], [8.328, 0.486, 22.695], [4.92, 7.787, 17.263], [10.06, 0.828, 18.45], [10.078, 9.69, 22.318], [3.082, 2.965, 20.934], [10.081, 2.965, 20.932], [8.328, 8.545, 22.737], [4.834, 3.295, 22.745], [3.249, 10.454, 14.461], [8.541, 9.92, 18.583], [6.376, 8.761, 18.178], [3.325, 1.913, 16.696], [4.827, 0.486, 22.69], [10.081, 8.215, 20.928], [3.08, 8.216, 20.928], [1.944, 4.306, 18.417], [8.33, 7.103, 21.213], [6.339, 5.01, 18.625], [7.208, 2.838, 14.669], [4.83, 7.104, 21.214], [3.082, 4.439, 22.32], [3.09, 6.543, 17.179], [1.331, 5.734, 22.688], [8.529, 4.459, 18.585], [6.425, 4.424, 15.476], [4.59, 4.386, 14.696], [9.69, 3.66, 13.713], [4.495, 0.548, 15.949], [5.613, 0.6, 14.134], [8.331, 3.296, 22.745], [8.114, 1.839, 19.051], [10.078, 5.686, 20.733], [4.433, 4.307, 18.755], [8.331, 1.853, 21.22], [1.31, 1.766, 19.088], [1.33, 3.293, 22.748], [3.073, 0.437, 20.734], [3.534, 3.329, 11.208], [3.081, 5.688, 20.734], [10.076, 0.437, 20.735], [1.502, 10.125, 15.53], [4.83, 8.544, 22.741], [6.578, 0.438, 20.734], [9.49, 2.108, 14.934], [1.478, 7.92, 15.628], [1.328, 0.485, 22.692], [6.582, 5.687, 20.73], [6.583, 2.966, 20.931], [3.079, 9.691, 22.318], [8.071, 8.479, 18.093], [8.293, 8.166, 13.835], [3.007, 5.676, 18.86], [8.436, 8.424, 16.452], [3.232, 5.276, 14.083], [1.407, 6.704, 19.164], [6.893, 1.455, 14.19], [5.7, 8.155, 15.079], [8.017, 1.96, 11.618], [8.221, 3.027, 17.898], [8.553, 7.143, 18.942], [4.254, 0.301, 13.269], [4.923, 1.56, 19.044], [8.275, 7.38, 12.543], [0.161, 6.238, 16.774], [3.653, 7.008, 14.089], [0.473, 7.173, 10.149], [0.127, 9.688, 12.91]]}, "run_times": ["melt and quench of 2 cells with the learned potential PET-MAD, 64 runs (162 atoms): 2,275 to 5,627 s each on 4 vCPUs (AMD EPYC, Intel Xeon).", "r²SCAN relaxation, 128 runs (162 atoms): 109 to 960 s each on 16 vCPUs (AMD EPYC, Intel Xeon).", "HSE06 single point, 4 runs (162 atoms): 334 to 816 s each on 16 vCPUs (AMD EPYC, Intel Xeon)."]}